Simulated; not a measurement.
{"formula": "Pt14AuIn", "space_group": "Amm2", "property": "electric field gradients and quadrupole couplings", "method": {"name": "r²SCAN", "program": "dft", "known_error": "These runs use's own PAW data, which differ from the ground state's."}, "notes": ["The gradients are for atoms at rest. Vzz is the tensor's principal value of largest size. A coupling is the size of eQVzz/h, for the isotope's tabulated quadrupole moment Q (Stone, IAEA, INDC(NDS)-0833, 2021). A site's number counts its element's sites in the structure's order.", "Spin–orbit coupling is left out, which can move the gradients at and beside Pt, Au and In. In our tests it moved some heavy elements' by next to nothing, and Bi's in Bi₂Se₃ by over half."], "caution": "Some of these results are doubtful; see the notes after them.", "values": {"sites": {"Pt1": {"Vzz_1e21_V_per_m2": -4.07, "asymmetry": 0.92}, "Pt2": {"Vzz_1e21_V_per_m2": -5.44, "asymmetry": 0.3}, "Pt3": {"Vzz_1e21_V_per_m2": -4.56, "asymmetry": 0.26}, "Pt4": {"Vzz_1e21_V_per_m2": -3.12, "asymmetry": 0.51}, "Pt5": {"Vzz_1e21_V_per_m2": 2.22, "asymmetry": 0.93}, "Pt6": {"Vzz_1e21_V_per_m2": -6.61, "asymmetry": 0.45}, "Pt7": {"Vzz_1e21_V_per_m2": -3.51, "asymmetry": 0.15}, "Au": {"Vzz_1e21_V_per_m2": 13.5, "asymmetry": 0.64, "Vzz_axis": "along b (towards a neighbouring In)", "isotope": "197Au", "quadrupole_coupling_size_MHz": 179, "highest_NQR_line_MHz": 95.3}, "In": {"Vzz_1e21_V_per_m2": 3.6, "asymmetry": 0.6, "isotope": "115In", "quadrupole_coupling_size_MHz": 67.2, "highest_NQR_line_MHz": 10.9}}}, "structure": {"cell": {"a": 9.347, "b": 5.557, "c": 9.657}, "sites": [["Pt", "2a", 0, 0, 0], ["Pt", "2a", 0, 0, 0.5002], ["Pt", "4c", 0.2489, 0, 0.1603], ["Pt", "4c", 0.2509, 0, 0.6606], ["Pt", "4d", 0, 0.2499, 0.7498], ["Pt", "4e", 0.5, 0.2493, 0.0712], ["Pt", "8f", 0.2481, 0.2499, 0.9117], ["Au", "2b", 0.5, 0, 0.3215], ["In", "2b", 0.5, 0, 0.823]], "relaxed_in": "r²SCAN", "starting_structure": "a calculated one from the Alexandria database"}, "ground_state": {"method": "r²SCAN", "program": "dft", "energy_above_hull_meV_per_atom": 54, "magnetic_order": "none"}, "notes_on_the_results": {"notes": ["By Löwdin's projections in the DFT code, Au's d orbitals hold 9.67 electrons, and dxy + dx²−y² − (dxz + dyz)/2 − dz² is +0.02, with z along the axis of Vzz. These counts move charge from anions to cations, so they compare only between sites with like neighbours, and to about 0.03 electron. A positive imbalance makes Vzz more positive, but uneven p orbitals, which aren't counted, often outweigh it.", "The gradient at Pt1, Pt2, Pt3, Pt4, Pt5, Pt6 and Pt7 is what is left of large parts that cancel.", "The gradient at Au is less sure than the known error says. Those of linear gold(I) were 11 to 38% too small, and those of square-planar gold(III) up to 1.9 mm/s off, most of all where the measured one is near zero.", "At Pt1, Pt2, Pt3, Pt4, Pt5, Pt6, Pt7 and In, a coarser mesh of k-points may change the gradient by up to a quarter, or by 0.04 × 10²¹ V/m² where it is small.", "We haven't compared a gradient at Pt1, Pt2, Pt3, Pt4, Pt5, Pt6 and Pt7 with measurement, so the known error doesn't cover it.", "Where the asymmetry is near 1, Vzz's sign and axis say little."]}, "run_times": {"this_property": ["r²SCAN single point with electric field gradients (16 atoms, 768 k-points): 8.9 min on 4 vCPUs (Intel Xeon).", "r²SCAN single point with electric field gradients on a coarser k-mesh as a check (16 atoms, 384 k-points): 3.5 min on 4 vCPUs (Intel Xeon).", "r²SCAN single point (16 atoms, 864 k-points): 50 s on 16 vCPUs (AMD EPYC).", "Together these used 63 vCPU-minutes."]}}